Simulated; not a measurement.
{"formula": "C27H28AsI2PPd", "space_group": "P1", "property": "effective masses", "method": {"name": "r²SCAN+rVV10 without spin–orbit coupling or phonons, as the bare bands' conductivity masses, averaged over each edge's carriers at 300 K", "program": "The DFT code and BoltzTraP2 26.3.1"}, "notes": ["A carrier's mass is the harmonic mean over directions.", "The distance to the next band is the least at one k-point, among the states within 0.1 eV of the edge.", "Spin–orbit coupling on its heavy atoms can change the masses markedly.", "Values are capped at 50 mₑ. A heavier mass is only rough, and the interpolation's noise can make it far too light.", "Coordinates of k are in the reciprocal axes of the conventional cell.", "The remaining notes are on the crystal's structure and ground state.", "In a crystal of molecules, the gap in r²SCAN+rVV10 was typically 35 to 45% narrower than by G₀W₀ in our tests."], "values": {"electron_mass_mₑ": 11, "electron_masses_by_direction_mₑ": {"at 12° from c": 5.6, "at 14° from [111]": 12, "at 15° from [1−10]": 48}, "electron_density_of_states_mass_mₑ": 9.9, "effective_density_of_conduction_states_at_300_K_per_cm3": 7.8e+20, "conduction_bottom_at": "near k = (0.11, 0.21, 0.41)", "distance_to_the_next_conduction_band_eV": 0.7, "hole_mass_mₑ": 5.8, "hole_masses_by_direction_mₑ": {"at 3° from c": 2.3, "at 22° from [110]": 17, "at 12° from [1−10]": "over 50"}, "hole_density_of_states_mass_mₑ": 7.4, "effective_density_of_valence_states_at_300_K_per_cm3": 5e+20, "valence_top_at": "zone-boundary point k = (0.5, −0.5, 0)", "distance_to_the_next_valence_band_eV": 0.15}, "structure": {"cell": {"a": 8.893, "b": 8.898, "c": 9.249, "alpha": 98, "beta": 110.92, "gamma": 98.31}, "sites": [["Pd", "1a", 0.005, -0.0029, -0.0029], ["C", "1a", 0.0172, 0.3124, 0.4809], ["C", "1a", 0.0511, 0.4655, 0.5605], ["C", "1a", 0.0564, 0.2768, 0.3478], ["C", "1a", 0.1243, 0.5845, 0.509], ["C", "1a", 0.1249, 0.3974, 0.2941], ["C", "1a", 0.1594, 0.55, 0.3748], ["C", "1a", 0.2042, 0.0139, 0.3888], ["C", "1a", 0.2365, 0.0401, 0.5504], ["C", "1a", 0.3094, 0.9442, 0.3325], ["C", "1a", 0.3698, 0.9943, 0.6533], ["C", "1a", 0.363, 0.6596, 0.0198], ["C", "1a", 0.4437, 0.8995, 0.4366], ["C", "1a", 0.4733, 0.9239, 0.597], ["C", "1a", 0.5421, 0.7304, 0.0823], ["C", "1a", 0.5539, 0.4049, 0.6383], ["C", "1a", 0.5893, 0.5465, 0.7415], ["C", "1a", 0.6019, 0.8601, 0.0151], ["C", "1a", 0.6597, 0.5764, 0.2942], ["C", "1a", 0.6674, 0.6968, 0.1989], ["C", "1a", 0.6819, 0.0087, 0.1484], ["C", "1a", 0.6684, 0.3101, 0.6636], ["C", "1a", 0.6996, 0.1554, 0.0828], ["C", "1a", 0.7401, 0.5923, 0.8697], ["C", "1a", 0.8314, 0.7943, 0.2225], ["C", "1a", 0.8175, 0.355, 0.7934], ["C", "1a", 0.8426, 0.9714, 0.2684], ["C", "1a", 0.8545, 0.4971, 0.8964], ["As", "1a", 0.8018, 0.7969, 0.9993], ["P", "1a", 0.0317, 0.0758, 0.253], ["H", "1a", 0.0187, 0.492, 0.6621], ["H", "1a", 0.1506, 0.7035, 0.572], ["H", "1a", 0.1597, 0.0962, 0.5987], ["H", "1a", 0.1535, 0.3712, 0.1902], ["H", "1a", 0.2146, 0.6423, 0.3328], ["H", "1a", 0.2862, 0.9275, 0.2074], ["H", "1a", 0.2889, 0.7489, 0.0065], ["H", "1a", 0.3238, 0.5865, 0.9017], ["H", "1a", 0.3322, 0.5863, 0.0947], ["H", "1a", 0.3907, 0.0172, 0.7778], ["H", "1a", 0.4371, 0.3694, 0.5378], ["H", "1a", 0.5255, 0.846, 0.3926], ["H", "1a", 0.5003, 0.6206, 0.7198], ["H", "1a", 0.5115, 0.8791, 0.9077], ["H", "1a", 0.5804, 0.8914, 0.6771], ["H", "1a", 0.5376, 0.5016, 0.2507], ["H", "1a", 0.5792, 0.1644, 0.0011], ["H", "1a", 0.5973, 0.0183, 0.2095], ["H", "1a", 0.6409, 0.2004, 0.5824], ["H", "1a", 0.7477, 0.5031, 0.2906], ["H", "1a", 0.6951, 0.628, 0.4194], ["H", "1a", 0.7457, 0.2595, 0.1761], ["H", "1a", 0.7814, 0.1554, 0.0182], ["H", "1a", 0.8524, 0.0007, 0.3906], ["H", "1a", 0.9063, 0.2804, 0.814], ["H", "1a", 0.9387, 0.7548, 0.2944], ["H", "1a", 0.9603, 0.2224, 0.5243], ["H", "1a", 0.9725, 0.5335, 0.9955], ["I", "1a", 0.2606, 0.1999, 0.0022], ["I", "1a", 0.9216, 0.8758, 0.6929]], "relaxed_in": "r²SCAN+rVV10", "starting_structure": "a measured one from the Crystallography Open Database"}, "ground_state": {"method": "r²SCAN+rVV10", "program": "dft", "energy_above_hull_meV_per_atom": 153, "magnetic_order": "none"}, "notes_on_the_results": {"notes": ["Holes, whose edge lies at the zone-boundary point k = (0.5, −0.5, 0): 2.28 mₑ at 3° from c, 17.1 at 22° from [110] and 63 at 12° from [1−10], with a harmonic mean of 5.85. Their density-of-states mass, with all bands and valleys, is 7.36 mₑ. At the edge's own wavevector, the next band lies 0.31 eV lower. Among the states within 0.1 eV of the edge, that vertical distance falls to about 0.15 eV."], "on_the_method": {"known_error": "We have no test on crystals of molecules or on bands as narrow as its electrons' and holes', whose masses depend strongly on the functional, and whose real carriers often hop as small polarons."}}, "run_times": {"this_property": ["r²SCAN+rVV10 single point with band energies, 5 runs (60 atoms, 18 k-points): from 14 s (bands at 2 k-points) to 3.0 min (bands at 306 k-points) on 16 vCPUs, summing to 9.7 min.", "BoltzTraP2, band interpolation and Boltzmann transport (60 atoms, 4 bands, 316 irreducible k-points): 2 s on 4 vCPUs (Intel Xeon).", "Together these used 2.6 vCPU-hours."]}}